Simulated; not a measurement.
{"film": "amorphous InGaZnO₄ (cooled at 3 K/ps)", "defect": "a doubly ionised oxygen vacancy", "series": "Oxygen vacancies in whole cells of amorphous In–Ga–Zn oxides, from film to film", "method": "Plane-wave PAW DFT in our DFT code, at the one k-point (¼, ¼, ¼) and at the film's own fixed lattice. r²SCAN found the structures, with the middle of a smooth cutoff at 330 eV in the searches and then at 540 eV. HSE06, DD-PBE0 and HISS are single points at those structures, at 510 eV. DD-PBE0 has 1/ε∞ = 0.275 of exact exchange, by the film's calculated ε∞, and HISS is a double range-separated hybrid. An even number of electrons was relaxed without spin, and then tested for a lower magnetic state in r²SCAN, but not in the hybrids. \"HSE06, relaxed\" has each structure converged again in HSE06. The search alone was at the k-point (½, ½, ½). A site is named by the metals about its O in the perfect film. A vacancy's site is the O's place that is left over when all O are matched to those by the least movement. The vacancy was relaxed at every O, and again with each near O halfway into it. Further starts came from a learned potential, which relaxed nine hard shakes at every O, and annealed the 16 lowest sites for 16 ps at up to 900 K. The neutral vacancy was relaxed at every O and about the lowest ionised forms, with metals drawn together, but had no anneal of its own, which may raise the level. A neutral form counts only if it keeps its electrons, though one that gives them to the conduction band may lie lower. A minimum or a hop wasn't kept if its atoms that move over 0.5 Å (16 or more, for a neutral form) form a chain across the cell, and so join their own images. A glass can relax for good when it's disturbed. So at low or limiting minima the defect was undone and the film relaxed, and any gain of over 0.05 eV was added back there, and at each minimum that is nearer to that film than to the first. That test can miss a gain, so a low site may still owe some of its depth to one. It can also find a gain that a form hadn't taken, which puts that form too high. A vacancy's O was put back in its own place and in other holes, 24 of them for the lowest sites. Hops between those minima were then tried in rounds, the likeliest to carry the flow first, by nudged elastic bands, and each saddle was converged and relaxed down both sides. It gets the lesser of their gains, and lies no lower than either. A converged elastic band also joins its own ends, at its top, and a low one that failed to was run longer, with twice the images. A band can step over a narrow saddle or a gain, or pass through a minimum or a hop that spans the cell, and so may join its ends too low. A minimum's chain across the cell was counted from the first film. But once the search had ended, up to two refused minima of charge +2 were tested further, if they lay over 0.05 eV under the lowest and had no chain as counted from a film that had relaxed for good. Each was kept if it stayed that low after more tests for a gain, and also after allowing for its change against plain vacancies in a cell four times as large. A gain that those tests found was also added back at any kept minimum that is nearer to its film than to every earlier one. The long-range barrier is the top of the lowest way that was found from a site to its own periodic image, over the cell's lowest site, without the zero-point energy. The diffusivity D is that of one defect in equilibrium on the whole periodic network, as the mean of three axes. The search aims at the lowest way in any direction, so D is often that of one channel, which repeats from cell to cell. Rates are from harmonic transition-state theory with quantum modes and no thermal expansion, times Skodje and Truhlar's tunnelling factor for a parabolic barrier. A prefactor is one saddle's rate divided by exp(−barrier/kT), so it includes the zero-point energy, which the barrier leaves out. Every method's rate has r²SCAN's prefactor, in which any other mode within 15 cm⁻¹ of zero counts as 15. The modes are the whole cell's, at the search's settings. A site's share of the time includes its vibrations' free energy, and a rate from the lowest site counts only for that site's share. Only the sites and saddles that matter most were converged at 540 eV, and have their own hybrids and modes. The rest keep the search's energies, moved as those moved on average, though a hybrid can reorder them by a few tenths of an eV. A linear fit of ours, of the hybrids' energies to interatomic distances, then picked any further minima of charge +2 that a hybrid might put under the lowest, and up to three of those were converged too. One was passed over if it lay in another relaxed film, or if its own or a neighbour's undoing showed a gain in r²SCAN, or by that fit one of over half its depth in a hybrid. No value is the fit's. It also picked saddles to converge, where their assumed heights made a hybrid's way across seem too low or too high. A step's free energy is never taken as lower than that of either end. Where unconverged minima more than halved D in that way, the weightiest were converged too. A missed hop would make D too low, and a missed deeper site too high. A real film also has rarer and deeper sites than one cell, and other defects that trap, so fewer defects should move more slowly there. A formation energy has the Fermi level at the same method's conduction edge, with the atoms at rest, counts O from ½O₂ and H from ½H₂, and has Kumagai and Oba's correction for a charge's images, as the mean over the cell's converged structures at that charge. The level is the Fermi level at which the lowest forms that were found at the two charges tie, wherever they lie in the cell. It's counted from that edge, so one in the gap is negative. D is the vacancy's, as the net flow of O that it carries, and not a tracer's. D at the edge is for the Fermi level at the conduction edge, if the ionised vacancy freely becomes the cell's lowest neutral one, which is assumed not to move. That one's hops would raise it, and a lower neutral form would lower it. It leaves out the charge +1, and the change in vibrations between those two. In, Ga and Zn count as bonded to O within 2.65, 2.35 and 2.5 Å, and to H within 2.45, 2.2 and 2.25. A bond to O is broken or made if it passes that by 0.15 Å on both sides. Each quantity is over those cells that have it. Without the gains that were added back, r²SCAN's mean barrier in the search would be 1.65 eV and not 1.55.", "film's_making": "The film is modelled by 8 cubic, periodic and stoichiometric cells of 168 atoms, with no surface and no hydrogen of their own. A learned potential cooled each from a melt, at 3 K/ps from 1,900 to 700 K, at no pressure. r²SCAN relaxed the cells to zero pressure, though a cube keeps a shear stress of about 1 GPa, and aged them: it put a vacancy (neutral, and +2) or a proton at each O, or a hydride beside each metal atom, relaxed, undid that and relaxed again, and kept any form that was over 0.04 eV lower with no O–O or metal–metal bond. A wider search can still find lower ones. A sputtered or ALD film isn't made so, and its structure may differ.", "known_errors": {"sites": "In six cells of different compositions, r²SCAN's search for the ionised vacancy went on with more starts at every O, about 65% more hops and a longer anneal at 1,000 K, which lowered the lowest site in two, by 0.05 and 0.15 eV (2 and 10% of the long-range barrier). None of those cells was of lowered density. A minimum that is nearer to several relaxed films than to the first takes the greatest of their gains, which may be too much. At the search's own sites every method takes r²SCAN's gain, which the lowest has in about a third of the cells. Some of a site's depth in a hybrid may be a gain of the film's that r²SCAN lacks. The remaining tests were of defects at single sites in such films. Forms in five compositions were relaxed again in cells eight times as large, in r²SCAN at the lower cutoff and with no new search. Some bare vacancies then gave their electrons to the band, and fell by 0.4 to 1.5 eV (30% of r²SCAN's gap or more), so the small cell can hold forms that a film wouldn't. They were all three neutral ones whose filled level lay within 0.3 eV of the conduction edge, three of 13 from there to 0.7, and seven of nine at +1 within 0.6, but none of 13 deeper forms. With electrons kept at the defect, 39 levels moved by 0.05 eV (root mean square; 4% of that gap), and 81 formation energies by 0.06, but 20 others, in which more than five atoms move over 0.5 Å, by 0.18 (15%). At the same structures, 16 r²SCAN levels differed in VASP by 0.04 eV, and 40 formation energies by 0.07 (root mean squares; 3 and 5% of the gap). From each method's conduction edge, 29 levels lay on average 0.57 eV higher in r²SCAN than in the RPA with G₀W₀'s edge, and 0.40 higher in HSE06 (19 and 14% of G₀W₀'s gap). DD-PBE0's and HISS's differed from the RPA's by 2 and 5% of it (root mean squares), though their gaps are 17% wider.", "diffusion": "An ionised vacancy's change fills much of so small a cell, so one cell's figures are rough. In six cells of different compositions, r²SCAN's search went on with more starts at every O, about 65% more hops and a longer anneal at 1,000 K. That found a lower way across in three, by 0.10 to 0.32 eV, and moved the barrier by 0.13 eV (root mean square; 9%) and D at 300 °C by 0.9 of a decade. In 12 cells the lowest site and the two weightiest saddles were converged again in a cell eight times as large, in r²SCAN at the lower cutoff and with no new search. The heights of 19 saddles moved by 0.27 eV (root mean square; 19% of the mean barrier), and by up to 0.8, while 5 didn't converge. None of those cells was of lowered density. A minimum that is nearer to several relaxed films than to the first takes the greatest of their gains, which may be too much. At the search's own sites every method takes r²SCAN's gain, which the lowest has in about a third of the cells. Some of a site's depth in a hybrid may be a gain of the film's that r²SCAN lacks. The remaining tests were of single hops in such films. At the full cutoff and with opposite finite differences, 12 hops' r²SCAN prefactors moved by 0.08 of a decade (root mean square; 20%), but the harmonic approximation itself wasn't tested. At the same structures, 31 r²SCAN barriers differed in VASP by 0.05 eV (root mean square; 6%). Against the RPA at the same structures, 36 barriers of defects with H were on average 12% lower in r²SCAN, and 7 to 8% in HSE06 and DD-PBE0, while HISS's scattered by 12%. For 24 of bare vacancies, the root mean square difference was 5% in HSE06 and DD-PBE0, 10% in r²SCAN and 14% in HISS."}, "lab_check": {"sites": "We found no measured thermodynamic level or formation energy of this defect in an amorphous film, so those and their trends with composition are unchecked. In crystalline ZnO, each method makes the vacancy deep, with no stable +1 charge, as is observed. Its filled level's depth there was 32% (1.0 eV) less than its absorption peak's energy in HSE06, which misses our bar of 0.8 eV, and 9 to 11% less in DD-PBE0 and HISS. With no bar set, 53 neutral vacancies' filled levels in amorphous InGaZnO₄ were compared with the mean optical depths of states in two sorts of transistor, which were put down to vacancies only by comparison with DFT. On average HSE06's were 17 and 31% too shallow, DD-PBE0's 36 and 13% too deep, and HISS's within 15%. HSE06's gap of amorphous InGaZnO₄ is 21% under measured ones, and DD-PBE0's and HISS's are 8 to 9% over.", "diffusion": "We found no measured barrier or rate that is known to be this defect's, so these values are unchecked. Models of films' anneals and transistors' drift that were built on like calculations have missed their tests against measurements."}, "density_g/cm³": 5.88, "cells": 8, "the level (+2/0) between a cell's lowest forms, from the conduction edge, in eV": {"cells": 8, "mean": {"r²SCAN": 0.4, "HSE06": 0.22, "DD-PBE0": -0.17, "HISS": -0.06, "HSE06, relaxed": 0.18}, "standard_deviation": {"r²SCAN": 0.18, "HSE06": 0.18, "DD-PBE0": 0.17, "HISS": 0.15, "HSE06, relaxed": 0.18}, "least": {"r²SCAN": 0.03, "HSE06": -0.15, "DD-PBE0": -0.53, "HISS": -0.35, "HSE06, relaxed": -0.2}, "most": {"r²SCAN": 0.68, "HSE06": 0.49, "DD-PBE0": 0.1, "HISS": 0.15, "HSE06, relaxed": 0.47}, "note": "In 1 of those cells it rests on a trap that is shallow in r²SCAN, and half or more of such forms ionised in a larger cell."}, "a cell's lowest formation energy at charge +2, with the Fermi level at the conduction edge, in eV": {"cells": 8, "mean": {"r²SCAN": 2.0, "HSE06": 2.17, "DD-PBE0": 2.99, "HISS": 3.08, "HSE06, relaxed": 2.24}, "standard_deviation": {"r²SCAN": 0.26, "HSE06": 0.25, "DD-PBE0": 0.23, "HISS": 0.16, "HSE06, relaxed": 0.26}, "least": {"r²SCAN": 1.56, "HSE06": 1.78, "DD-PBE0": 2.61, "HISS": 2.87, "HSE06, relaxed": 1.82}, "most": {"r²SCAN": 2.51, "HSE06": 2.67, "DD-PBE0": 3.45, "HISS": 3.38, "HSE06, relaxed": 2.77}}, "a cell's lowest formation energy at charge 0, with the Fermi level at the conduction edge, in eV": {"cells": 8, "mean": {"r²SCAN": 2.8, "HSE06": 2.6, "DD-PBE0": 2.66, "HISS": 2.96, "HSE06, relaxed": 2.6}, "standard_deviation": {"r²SCAN": 0.14, "HSE06": 0.15, "DD-PBE0": 0.16, "HISS": 0.22, "HSE06, relaxed": 0.15}, "least": {"r²SCAN": 2.57, "HSE06": 2.36, "DD-PBE0": 2.4, "HISS": 2.68, "HSE06, relaxed": 2.38}, "most": {"r²SCAN": 2.94, "HSE06": 2.79, "DD-PBE0": 2.86, "HISS": 3.3, "HSE06, relaxed": 2.8}}, "the long-range barrier at charge +2, in eV": {"cells": 8, "mean": {"r²SCAN": 1.56, "HSE06": 1.61, "DD-PBE0": 1.63, "HISS": 1.74, "HSE06, relaxed": 1.61}, "standard_deviation": {"r²SCAN": 0.32, "HSE06": 0.25, "DD-PBE0": 0.23, "HISS": 0.19, "HSE06, relaxed": 0.25}, "least": {"r²SCAN": 1.25, "HSE06": 1.35, "DD-PBE0": 1.41, "HISS": 1.52, "HSE06, relaxed": 1.34}, "most": {"r²SCAN": 2.24, "HSE06": 2.12, "DD-PBE0": 2.11, "HISS": 2.14, "HSE06, relaxed": 2.13}}, "D's activation energy from 100 to 400 °C, in eV": {"cells": 8, "mean": {"r²SCAN": 1.5, "HSE06": 1.58, "DD-PBE0": 1.61, "HISS": 1.7, "HSE06, relaxed": 1.58}, "standard_deviation": {"r²SCAN": 0.34, "HSE06": 0.28, "DD-PBE0": 0.27, "HISS": 0.2, "HSE06, relaxed": 0.28}, "least": {"r²SCAN": 1.18, "HSE06": 1.31, "DD-PBE0": 1.34, "HISS": 1.51, "HSE06, relaxed": 1.31}, "most": {"r²SCAN": 2.23, "HSE06": 2.19, "DD-PBE0": 2.19, "HISS": 2.13, "HSE06, relaxed": 2.19}}, "the formation energy at charge +2 at the top of the lowest way of hops across a cell, with the Fermi level at the conduction edge, in eV": {"cells": 8, "mean": {"r²SCAN": 3.56, "HSE06": 3.78, "DD-PBE0": 4.62, "HISS": 4.82, "HSE06, relaxed": 3.85}, "standard_deviation": {"r²SCAN": 0.18, "HSE06": 0.18, "DD-PBE0": 0.17, "HISS": 0.18, "HSE06, relaxed": 0.18}, "least": {"r²SCAN": 3.3, "HSE06": 3.51, "DD-PBE0": 4.35, "HISS": 4.58, "HSE06, relaxed": 3.57}, "most": {"r²SCAN": 3.8, "HSE06": 4.02, "DD-PBE0": 4.86, "HISS": 5.1, "HSE06, relaxed": 4.11}}, "log10 of D, in cm²/s, at 100 °C": {"cells": 8, "mean": {"r²SCAN": -21.5, "HSE06": -22.3, "DD-PBE0": -22.7, "HISS": -24.0, "HSE06, relaxed": -22.2}, "standard_deviation": {"r²SCAN": 4.0, "HSE06": 3.2, "DD-PBE0": 3.0, "HISS": 2.4, "HSE06, relaxed": 3.3}}, "log10 of D, in cm²/s, at 200 °C": {"cells": 8, "mean": {"r²SCAN": -17.1, "HSE06": -17.8, "DD-PBE0": -18.1, "HISS": -19.1, "HSE06, relaxed": -17.7}, "standard_deviation": {"r²SCAN": 3.0, "HSE06": 2.5, "DD-PBE0": 2.3, "HISS": 1.8, "HSE06, relaxed": 2.5}}, "log10 of D, in cm²/s, at 300 °C": {"cells": 8, "mean": {"r²SCAN": -14.4, "HSE06": -14.9, "DD-PBE0": -15.1, "HISS": -15.9, "HSE06, relaxed": -14.7}, "standard_deviation": {"r²SCAN": 2.4, "HSE06": 2.0, "DD-PBE0": 1.8, "HISS": 1.5, "HSE06, relaxed": 2.0}}, "log10 of D, in cm²/s, at 400 °C": {"cells": 8, "mean": {"r²SCAN": -12.4, "HSE06": -12.8, "DD-PBE0": -13.0, "HISS": -13.7, "HSE06, relaxed": -12.7}, "standard_deviation": {"r²SCAN": 2.0, "HSE06": 1.7, "DD-PBE0": 1.5, "HISS": 1.3, "HSE06, relaxed": 1.7}}, "log10 of D at the edge, in cm²/s, at 100 °C": {"cells": 8, "mean": {"r²SCAN": -21.5, "HSE06": -22.7, "DD-PBE0": -27.1, "HISS": -26.2, "HSE06, relaxed": -22.7}, "standard_deviation": {"r²SCAN": 4.0, "HSE06": 3.2, "DD-PBE0": 3.5, "HISS": 3.7, "HSE06, relaxed": 3.3}}, "log10 of D at the edge, in cm²/s, at 200 °C": {"cells": 8, "mean": {"r²SCAN": -17.2, "HSE06": -18.0, "DD-PBE0": -21.4, "HISS": -20.8, "HSE06, relaxed": -18.0}, "standard_deviation": {"r²SCAN": 3.0, "HSE06": 2.5, "DD-PBE0": 2.9, "HISS": 3.0, "HSE06, relaxed": 2.5}}, "log10 of D at the edge, in cm²/s, at 300 °C": {"cells": 8, "mean": {"r²SCAN": -14.4, "HSE06": -15.0, "HSE06, relaxed": -15.0}, "standard_deviation": {"r²SCAN": 2.4, "HSE06": 2.0, "DD-PBE0": 2.4, "HISS": 2.5, "HSE06, relaxed": 2.1}}, "log10 of D at the edge, in cm²/s, at 400 °C": {"cells": 8, "mean": {"r²SCAN": -12.4, "HSE06": -12.9, "DD-PBE0": -15.0, "HISS": -14.8, "HSE06, relaxed": -12.9}, "standard_deviation": {"r²SCAN": 2.0, "HSE06": 1.7, "DD-PBE0": 2.1, "HISS": 2.1, "HSE06, relaxed": 1.7}}, "r²SCAN's_energy_at_charge_+2_after_a_plain_relaxation,_over_its_cell's_mean,_by_the_metals_about_the_O_eV": {"In3": "-0.22, with a standard deviation of 0.55 over 16 sites", "InGa2Zn": "-0.20, with a standard deviation of 0.71 over 33 sites", "Ga2Zn2": "-0.18, with a standard deviation of 0.61 over 16 sites", "In2GaZn": "-0.16, with a standard deviation of 0.72 over 77 sites", "In3Zn": "-0.15, with a standard deviation of 0.70 over 31 sites", "In2Ga2": "-0.13, with a standard deviation of 0.59 over 20 sites", "In2Ga": "-0.09, with a standard deviation of 0.75 over 60 sites", "InZn3": "-0.08, with a standard deviation of 0.57 over 30 sites", "GaZn3": "-0.07, with a standard deviation of 0.49 over 19 sites", "In2Zn": "-0.06, with a standard deviation of 0.56 over 31 sites", "In2Zn2": "-0.02, with a standard deviation of 0.66 over 40 sites", "In4": "0.00, with a standard deviation of 0.71 over 8 sites", "In3Ga": "0.01, with a standard deviation of 0.60 over 39 sites", "InGa2": "0.12, with a standard deviation of 0.76 over 59 sites", "InGaZn2": "0.12, with a standard deviation of 0.76 over 74 sites", "InGaZn": "0.12, with a standard deviation of 0.71 over 101 sites", "GaZn2": "0.15, with a standard deviation of 0.67 over 31 sites", "Ga2Zn": "0.16, with a standard deviation of 0.94 over 49 sites", "Ga3": "0.35, with a standard deviation of 0.74 over 16 sites"}}